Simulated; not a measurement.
{"formula": "CaPd4Al8", "space_group": "I4/mmm", "property": "relaxed structure and formation energy", "method": {"name": "r²SCAN", "program": "dft", "known_error": "On alloys and other crystals with few anions or none in our tests, it missed measured formation enthalpies by 0.05 eV per atom and volumes by 1.5% on average. Its competing phases and elements may have used one too. Put on one zero, their energies agreed within 0.13 meV per atom in nine of ten, but about one magnetic run in fifty ended in another state."}, "notes": ["A learned potential took the relaxation's first steps, and DFT finished it. No distortion of lower symmetry was looked for, except any that an order of spins or orbitals brings, so the crystal may be unstable against one.", "The hull is built from a list of measured and predicted phases of these elements, in the same method. Most of those were relaxed by a learned potential and then loosely by DFT, which in a few left the potential's cell as it was.", "In our tests the cohesive energies of 22 transition metals missed by 0.4 eV per atom on average, and a compound carries its elements' errors in proportion.", "The states at the Fermi level are averaged over about 0.1 eV.", "A label such as Al1 counts that element's sites, in the structure's order.", "The formation energy is relative to fcc Ca, fcc Pd (ferromagnetic in r²SCAN, unlike the real metal; the moments lower that metal by about 10 meV per Pd atom) and fcc Al.", "Our list of phases has no other structure of this formula, so none was compared."], "structure": {"cell": {"a": 8.811, "c": 5.407}, "sites": [["Ca", "2a", 0, 0, 0], ["Pd", "8f", 0.25, 0.25, 0.25], ["Al", "8i", 0.3485, 0, 0], ["Al", "8j", 0.2762, 0.5, 0]], "relaxed_in": "r²SCAN", "before_relaxation": {"source": "a calculated one from the Alexandria database", "space_group": "I4/mmm", "cell": {"a": 8.866, "c": 5.45}, "sites": [["Ca", "2a", 0, 0, 0], ["Pd", "8f", 0.25, 0.25, 0.25], ["Al", "8i", 0.3487, 0, 0], ["Al", "8j", 0.2776, 0.5, 0]]}}, "values": {"formation_energy_eV_per_atom": -0.702, "energy_above_hull_meV_per_atom": 33, "cohesive_energy_eV_per_atom": 4.33, "band_gap_eV": 0.0, "states_at_fermi_level_per_eV_per_atom": 0.26, "unenhanced_sommerfeld_coefficient_mJ_per_K2_per_mol_of_atoms": 0.61, "density_g_per_cm3": 5.39, "volume_Å3_per_atom": 16.15, "magnetic_order": "none", "dimensions_of_bonding": 3, "is_polar": false, "nearest_neighbours_Å": {"Pd–Al": 2.59, "Al–Al": 2.67, "Ca–Al": 3.07}, "neighbours": {"Ca": "12 Al (4 at 3.07 and 8 at 3.35 Å) and 8 Pd at 3.40 Å", "Pd": "8 Al (4 at 2.59 and 4 at 2.73 Å), 2 Pd at 2.70 Å and 2 Ca at 3.40 Å [icosahedron]", "Al1": "9 Al (5 at 2.67 to 2.92 and 4 at 3.30 Å), 4 Pd at 2.73 Å and 1 Ca at 3.07 Å", "Al2": "4 Pd at 2.59 Å, 6 Al (2 at 2.78, 2 at 2.79 and 2 at 2.92 Å) and 2 Ca at 3.35 Å [distorted icosahedron]"}, "lowest_mixture_of_other_formulas": [{"formula": "Ca2Pd3Al9", "space_group": "Cmcm", "share_of_atoms": 0.538, "formation_energy_eV_per_atom": -0.659, "structure_is_by_analogy": true}, {"formula": "Pd2Al3", "space_group": "P-3m1", "share_of_atoms": 0.385, "formation_energy_eV_per_atom": -0.804, "structure_is_from": "the Materials Project"}, {"formula": "PdAl", "space_group": "P2_13", "share_of_atoms": 0.077, "formation_energy_eV_per_atom": -0.926, "structure_is_from": "the Materials Project"}], "energy_above_that_mixture_meV_per_atom": 33}, "notes_on_the_results": {"notes": ["The relaxed crystal is itself among the listed phases, one from Alexandria.", "No lower state came from starting with parallel spins."]}, "run_times": {"relaxation_and_ground_state": ["The learned potential PET-MAD, first guess at the structure, which DFT may not use (13 atoms): 11 s on 4 vCPUs (Intel Xeon).", "r²SCAN single point, 5 runs (13 atoms): from 10 s (45 k-points, spin-polarised) to 21 s (500 k-points) on 4 vCPUs (AMD EPYC), summing to 75 s.", "r²SCAN relaxation (13 atoms, 180 k-points, 5 steps): 10 s on 16 vCPUs (AMD EPYC).", "r²SCAN single point with band energies (13 atoms, 256 k-points, bands at 139 k-points): 9 s on 16 vCPUs (AMD EPYC).", "Together these used 11 vCPU-minutes."]}}